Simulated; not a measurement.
{"material": "YCBr", "space_group": "C2/m (12)", "method": "Plane-wave PAW DFT in our DFT code, on a perfect, fully ordered crystal, which may really be disordered, or stable only at another pressure or temperature. The main method, r²SCAN, relaxed it at 0 K within its space group, and searched its primitive cell for a lower electronic or magnetic state. Its Fermi surface is in r²SCAN, PBEsol, LAK (the meta-GGA of Lebeda, Aschebrock and Kümmel), HSE06 and r²SCAN with spin–orbit coupling, all from that structure and any moments, with no further search. Spin–orbit coupling is left out unless it's named. The interpolated bands were cut into sheets at a row of energies, for a thermal mean at 295 K, and Chambers's formula was summed over the electrons' semiclassical orbits on them, without magnetic breakdown. Except in any section on phonons, the scattering isn't calculated. Every state is assumed to have either the same mean free path λ or the same relaxation time, whose size then cancels from the weak-field Hall coefficient. The Hall tensors for assumed scattering in r²SCAN, PBEsol, LAK, HSE06 and r²SCAN with spin–orbit coupling, at 295 and 0 K, and any bands' parts of them, come instead from further runs, in which our own code summed the weak-field limit of Chambers's formula over the sheets' triangles, with no orbits. Those sheets were cut at the usual accuracy.", "definitions": "The Hall tensor R is that of E = (R B) × J, and is negative for electrons. Its mean is a third of its trace. The Hall density is 1/|eR|, from that mean, and counts the carriers only for a single round pocket. ρλ is the resistivity times an equal path, and its mean is that of the mean conductivity. The Hall mobility is the size of the mean R over the mean resistivity, so in an anisotropic metal it mixes directions. It's left out where the anisotropy is extreme, or puts it above the mobility for every choice of axes. The ballistic conductance is per area of the named plane. x lies along a, y in the plane of a and b, and z at right angles to both.", "tests": "Our tests, as shares of a Hall tensor's largest component (or of 0.5e-10 m³/C, if that is more), for assumed scattering: in the main method, finer meshes and sheets moved about 4,000 metals' tensors at 0 K by a median 0.3%, about one in 100 by over 10%, and the worst by 56%. Our own sum over the triangles stands in for the orbits where the usual sheets failed, where ρλ differs over tenfold between directions, or where the tensors at 0 and 295 K lie very far apart. In PBEsol, VASP with BoltzTraP2 repeated 131 cells of up to 8 atoms within a median 2.5% for equal paths and 5% for equal times, though a tenth were over about 20% off, and the worst 73%. The finer settings moved the mean transverse magnetoresistance at 100 T nm by a median 0.3% of itself and up to 20%, where it's over 0.001%. HSE06's k-mesh is twice as coarse as the others', and neither it nor the phonons' meshes were tested.", "lab_check": "Our Hall coefficients missed their lab check, which was fixed beforehand for equal paths. In 15 nonmagnetic compounds at room temperature, two of them silicides and none an aluminide, the main method's differed from the measured ones by a median 59%, with one sign wrong, and 5 of 14 elements' signs were wrong too. For equal times the compounds' differed by 57%, with no sign wrong. With the phonons' own scattering they differed by 39%, with no sign wrong, in the 14 that gave a value. Most of the measurements are of films or were read off figures, and three doubtful ones were left out. Other studies of three of our worst misses, which we looked for only afterwards, differ from those used by up to tenfold and lie nearer to ours, so these figures may overstate our errors up to twofold.", "doubts": ["Dispersion may matter to its structure, and was left out, so any weakly bound layers or chains may lie too far apart.", "Some of these results are doubtful; see the notes after them."], "with_the_phonons'_scattering": "Its phonons weren't calculated, so its stability is unchecked too.", "Hall_coefficient_at_295_K_for_assumed_scattering_1e-10_m3_C": {"r²SCAN": {"equal_mean_free_paths": {"xx": -9.9, "xz": -0.209, "yy": -2.88, "zx": -0.005, "zz": -1.99, "mean": -4.92}, "equal_relaxation_times": {"xx": -1.72, "xz": 1.38, "yy": -3.22, "zx": 0.003, "zz": -0.541, "mean": -1.83}}, "PBEsol": {"equal_mean_free_paths": {"xx": 8.56, "xz": 0.232, "yy": 2.07, "zx": 0.01, "zz": -1.49, "mean": 3.04}, "equal_relaxation_times": {"xx": 7.55, "xz": 0.198, "yy": -0.668, "zx": 0.008, "zz": -0.75, "mean": 2.04}}, "LAK": {"equal_mean_free_paths": {"xx": -10.7, "xz": -0.25, "yy": -3.42, "zx": -0.005, "zz": -2.07, "mean": -5.39}, "equal_relaxation_times": {"xx": -2.44, "xz": 1.43, "yy": -3.33, "zx": 0.003, "zz": -0.383, "mean": -2.05}}, "HSE06": {"equal_mean_free_paths": {"xx": -11.5, "xz": -0.279, "yy": -3.68, "zx": -0.005, "zz": -2.11, "mean": -5.77}, "equal_relaxation_times": {"xx": -1.84, "xz": 1.26, "yy": -3.01, "zx": 0.002, "zz": -0.258, "mean": -1.7}}, "r²SCAN with spin–orbit coupling": {"equal_mean_free_paths": {"xx": -9.88, "xz": -0.208, "yy": -2.86, "zx": -0.005, "zz": -1.99, "mean": -4.91}, "equal_relaxation_times": {"xx": -1.71, "xz": 1.38, "yy": -3.22, "zx": 0.003, "zz": -0.543, "mean": -1.83}}}, "its_mean_for_equal_paths": {"sign": "The methods disagree on its sign.", "range_across_methods_1e-10_m3_C": 8.81, "as_percent_of_their_mean_size": 180.0}, "from_that_mean": {"r²SCAN": {"sign": "as of electrons", "Hall_density_1e22_per_cm3": 1.27, "Hall_density_per_atom": 0.284}, "PBEsol": {"sign": "as of holes", "Hall_density_1e22_per_cm3": 2.05, "Hall_density_per_atom": 0.458}, "LAK": {"sign": "as of electrons", "Hall_density_1e22_per_cm3": 1.16, "Hall_density_per_atom": 0.259}, "HSE06": {"sign": "as of electrons", "Hall_density_1e22_per_cm3": 1.08, "Hall_density_per_atom": 0.242}, "r²SCAN with spin–orbit coupling": {"sign": "as of electrons", "Hall_density_1e22_per_cm3": 1.27, "Hall_density_per_atom": 0.284}}, "by_band_in_r²SCAN_for_equal_paths": {"about": "The bands near the Fermi level, upwards in energy, but for those with next to no part. Two that a screw axis sticks together on a face of the zone count as one.", "bands": [{"percent_of_the_conductivity": 55.9, "part_of_the_mean_Hall_coefficient_1e-10_m3_C": -0.715}, {"percent_of_the_conductivity": 44.1, "part_of_the_mean_Hall_coefficient_1e-10_m3_C": -4.21}]}, "magnetoresistance": {"about": "The rise of the resistivity in a field, in % and to no finer than 0.001, for equal paths. It depends only on the field times the path. A mean is over fields and currents along x, y and z. These values have no lab check.", "transverse_mean": {"r²SCAN": {"100 T nm": 0.76, "1000 T nm": 39.0}, "PBEsol": {"100 T nm": 0.94, "1000 T nm": 38.0}, "LAK": {"100 T nm": 0.75, "1000 T nm": 39.0}, "HSE06": {"100 T nm": 0.77, "1000 T nm": 40.0}, "r²SCAN with spin–orbit coupling": {"100 T nm": 0.76, "1000 T nm": 39.0}}, "longitudinal_mean": {"r²SCAN": {"100 T nm": 0.49, "1000 T nm": 19.0}, "PBEsol": {"100 T nm": 0.69, "1000 T nm": 19.0}, "LAK": {"100 T nm": 0.48, "1000 T nm": 19.0}, "HSE06": {"100 T nm": 0.48, "1000 T nm": 18.0}, "r²SCAN with spin–orbit coupling": {"100 T nm": 0.49, "1000 T nm": 19.0}}, "in_r²SCAN_at_100_T_nm": {"field along x": {"current along x": 0.004, "current along y": 0.014, "current along z": 0.92}, "field along y": {"current along x": 0.009, "current along y": 0.008, "current along z": 1.5}, "field along z": {"current along x": 0.86, "current along y": 1.2, "current along z": 1.5}}}, "Fermi_surface": {"r²SCAN": {"rho_lambda_1e-16_ohm_m2": {"xx": 14.1, "xz": -2.03, "yy": 24.7, "zx": -2.03, "zz": 3950.0, "mean": 26.8}, "mean_speed_1e5_m_s": 7.29, "ballistic_conductance_1e15_S_m2": {"(001)": 0.022, "(100)": 0.417, "(010)": 0.286, "(110)": 0.322, "(101)": 0.321, "(011)": 0.268, "(111)": 0.299}}, "PBEsol": {"rho_lambda_1e-16_ohm_m2": {"xx": 14.0, "xz": -1.7, "yy": 22.9, "zx": -1.7, "zz": 2000.0, "mean": 25.9}, "mean_speed_1e5_m_s": 6.73, "ballistic_conductance_1e15_S_m2": {"(001)": 0.0294, "(100)": 0.423, "(010)": 0.301, "(110)": 0.339, "(101)": 0.325, "(011)": 0.282, "(111)": 0.315}}, "LAK": {"rho_lambda_1e-16_ohm_m2": {"xx": 14.2, "xz": -2.03, "yy": 25.5, "zx": -2.03, "zz": 4290.0, "mean": 27.3}, "mean_speed_1e5_m_s": 7.32, "ballistic_conductance_1e15_S_m2": {"(001)": 0.0209, "(100)": 0.414, "(010)": 0.28, "(110)": 0.316, "(101)": 0.318, "(011)": 0.263, "(111)": 0.293}}, "HSE06": {"rho_lambda_1e-16_ohm_m2": {"xx": 14.4, "xz": -2.18, "yy": 25.6, "zx": -2.18, "zz": 4490.0, "mean": 27.6}, "mean_speed_1e5_m_s": 8.2, "ballistic_conductance_1e15_S_m2": {"(001)": 0.0205, "(100)": 0.409, "(010)": 0.278, "(110)": 0.313, "(101)": 0.314, "(011)": 0.26, "(111)": 0.291}}, "r²SCAN with spin–orbit coupling": {"rho_lambda_1e-16_ohm_m2": {"xx": 14.1, "xz": -2.03, "yy": 24.7, "zx": -2.03, "zz": 3930.0, "mean": 26.9}, "mean_speed_1e5_m_s": 7.28, "ballistic_conductance_1e15_S_m2": {"(001)": 0.022, "(100)": 0.417, "(010)": 0.286, "(110)": 0.322, "(101)": 0.321, "(011)": 0.268, "(111)": 0.299}}}, "at_0_K": {"Hall_coefficient_1e-10_m3_C": {"r²SCAN": {"equal_mean_free_paths": {"xx": -11.0, "xz": -0.256, "yy": -3.28, "zx": -0.005, "zz": -2.0, "mean": -5.44}, "equal_relaxation_times": {"xx": -2.54, "xz": 1.54, "yy": -3.48, "zx": 0.003, "zz": -0.549, "mean": -2.19}}}, "largest_change_of_a_component_with_finer_meshes_and_sheets_in_r²SCAN": {"equal_mean_free_paths": {"1e-10_m3_C": 0.027, "percent_of_the_largest_component": 0.2}, "equal_relaxation_times": {"1e-10_m3_C": 0.059, "percent_of_the_largest_component": 1.7}}}, "copper_calculated_likewise": {"Hall_coefficient_at_295_K_1e-10_m3_C": {"with_the_phonons'_scattering": {"r²SCAN": -0.399, "PBEsol": -0.389, "RPBE": -0.477}, "equal_mean_free_paths": {"r²SCAN": -0.357, "PBEsol": -0.358, "LAK": -0.35, "HSE06": -0.375}, "equal_relaxation_times": {"r²SCAN": -0.452, "PBEsol": -0.453, "LAK": -0.444, "HSE06": -0.472}}, "transverse_magnetoresistance_at_100_T_nm_percent": {"r²SCAN": 0.027, "PBEsol": 0.027, "LAK": 0.027, "HSE06": 0.028}}, "structure_in_r²SCAN": {"conventional_cell": {"lengths_A": [7.0097, 3.7899, 10.2388], "angles_deg": [90.0, 99.42, 90.0]}, "primitive_vectors_A": [[3.5048, -1.8949, 0.0], [3.5048, 1.8949, 0.0], [-1.6756, 0.0, 10.1007]], "fractional_sites": [["Y", 0.0935, 0.0935, 0.3564], ["Y", 0.9065, 0.9065, 0.6436], ["C", 0.4129, 0.4129, 0.463], ["C", 0.5871, 0.5871, 0.537], ["Br", 0.2946, 0.2946, 0.8292], ["Br", 0.7054, 0.7054, 0.1708]]}, "notes_on_the_results": {"doubts": ["In r²SCAN its ρλ differs 280-fold between directions, so a polycrystal's Hall coefficient can lie far from this mean.", "In r²SCAN, PBEsol, LAK, HSE06 and r²SCAN with spin–orbit coupling it conducts so poorly in some direction that the Hall components with the current or the Hall voltage along it, and so their mean, may be numerically unsure.", "In PBEsol the Hall tensor's terms change sharply with energy, which our row of energies may not resolve, so at 295 K it may be 10% off or more."]}, "run_times": ["r²SCAN relaxation of the crystal, with a search for lower electronic states, in our DFT code (6 atoms): 342 s on 32 vCPUs (Intel Xeon).", "r²SCAN Fermi sheets at 295 K, with their orbits in a magnetic field, in our DFT code (6 atoms): 25 s on 16 vCPUs (AMD EPYC).", "r²SCAN Fermi sheets at 0 K, with their orbits in a magnetic field, in our DFT code, 2 runs (6 atoms): 26 to 62 s each on 16 vCPUs (Intel Xeon).", "PBEsol Fermi sheets at 295 K, with their orbits in a magnetic field, in our DFT code (6 atoms): 29 s on 16 vCPUs (AMD EPYC).", "LAK Fermi sheets at 295 K, with their orbits in a magnetic field, in our DFT code (6 atoms): 28 s on 16 vCPUs (AMD EPYC).", "HSE06 Fermi sheets at 295 K, with their orbits in a magnetic field, in our DFT code (6 atoms): 122 s on 16 vCPUs (AMD EPYC).", "r²SCAN with spin–orbit coupling Fermi sheets at 295 K, with their orbits in a magnetic field, in our DFT code (6 atoms): 151 s on 16 vCPUs (Intel Xeon).", "r²SCAN Fermi sheets at 295 K, for the sum over their triangles, in our DFT code (6 atoms): 91 s on 16 vCPUs (Intel Xeon).", "PBEsol Fermi sheets at 295 K, for the sum over their triangles, in our DFT code (6 atoms): 69 s on 16 vCPUs (AMD EPYC).", "LAK Fermi sheets at 295 K, for the sum over their triangles, in our DFT code (6 atoms): 74 s on 16 vCPUs (AMD EPYC).", "HSE06 Fermi sheets at 295 K, for the sum over their triangles, in our DFT code (6 atoms): 391 s on 16 vCPUs (Intel Xeon).", "r²SCAN with spin–orbit coupling Fermi sheets at 295 K, for the sum over their triangles, in our DFT code (6 atoms): 198 s on 16 vCPUs (AMD EPYC).", "r²SCAN Fermi sheets at 0 K, for the sum over their triangles, in our DFT code (6 atoms): 110 s on 16 vCPUs (Intel Xeon)."]}